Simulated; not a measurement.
{"formula": "Ba4PbZr3O12", "space_group": "Im-3m", "property": "orbital make-up of the electronic states", "method": {"name": "r²SCAN, with Löwdin's projections of the states", "program": "our DFT code", "known_error": "In our tests on 61 crystals, our DFT code and VASP agreed within 0.05 eV on a centre and 1 point on a share nine times in ten, but another choice of orbitals often changes a share by 10 to 60% of itself, and typically moves a centre by 0.1 eV, or by 0.3 for an early metal's d and 0.7 for a metal's p."}, "notes": ["Our DFT code projects the states on free atoms' orbitals, made orthogonal by Löwdin's method, and our own script averages over energy, so counts and shares are approximate.", "A shell's centre is the mean energy of the middle 80% of its filled states, over all its element's atoms, and its marks are the means around their 10% and 90% points. Its count includes its share of the bonds, so a formally empty shell has one too.", "What a shell has below the lowest energy that is counted, as in the 2s bands of N, O and F, is left out, so its count can be short.", "Energies are from the valence-band top, and states are counted down to −12 eV, or −17 for Ba 5p and Pb 6s. A shell may have gaps between its marks, so its centre is a mean and needn't be a level. Weight in a distant band can pull a mark far out, and the centre too.", "The shares of the highest filled and the lowest empty state are means over any states that are degenerate with them. Those within 0.3 eV can differ, since a flatter band nearby can outweigh that state.", "The rest of the states lies in shells that aren't named, such as most elements' outer s, or in no orbital, as between the atoms. Most metals' empty p shells aren't projected on, so their neighbours' counts and shares take in part of that weight.", "The empty d shell of Ba is projected on for the shares, and not for the counts.", "The d shell of Ba is wide enough to take in part of the neighbours' states, so its weight in the filled states can be too high.", "These states are calculated without spin–orbit coupling, which would split Ba 5p and Pb 6p.", "The remaining notes are on the crystal's structure and ground state.", "The gap in r²SCAN is typically 20 to 30% too narrow, by our tests."], "structure": {"cell": {"a": 8.445}, "sites": [["Ba", "8c", 0.25, 0.25, 0.25], ["Pb", "2a", 0, 0, 0], ["Zr", "6b", 0, 0.5, 0.5], ["O", "12d", 0.25, 0, 0.5], ["O", "12e", 0.2546, 0, 0]], "relaxed_in": "r²SCAN", "starting_structure": "a calculated one from the Alexandria database"}, "values": {"filled_shells": {"Ba 5p": {"electrons_per_atom": 5.9, "centre_eV": -10.64, "lower_mark_eV": -10.9, "upper_mark_eV": -10.0}, "Pb 6s": {"electrons_per_atom": 0.8, "centre_eV": -6.97, "lower_mark_eV": -7.2, "upper_mark_eV": -6.5}, "Pb 6p": {"electrons_per_atom": 0.9, "centre_eV": -3.52, "lower_mark_eV": -5.2, "upper_mark_eV": -2.0}, "Zr 4d": {"electrons_per_atom": 1.9, "centre_eV": -2.61, "lower_mark_eV": -4.4, "upper_mark_eV": -1.5}, "O 2p": {"electrons_per_atom": 5.1, "centre_eV": -1.59, "lower_mark_eV": -3.4, "upper_mark_eV": -0.4}}, "shares_within_0.3_eV_of_the_valence_band_top_percent": {"O 2p": 96, "Ba 5d": 2, "the rest": 2}, "shares_within_0.3_eV_of_the_conduction_band_bottom_percent": {"Pb 6s": 38, "O 2p": 30, "Zr 4d": 15, "the rest": 18}, "shares_of_the_highest_filled_state_percent": {"O 2p": 99, "the rest": 1}, "shares_of_the_lowest_empty_state_percent": {"Pb 6s": 37, "O 2p": 26, "Zr 4d": 17, "the rest": 20}}, "ground_state": {"method": "r²SCAN", "program": "our DFT code", "energy_above_hull_meV_per_atom": 1, "magnetic_order": "none"}, "notes_on_the_results": {"notes": ["The highest energy at which Ba 5p holds most of the states is −10.42 eV, and the next band begins 3.05 eV above that."]}, "run_times": {"this_property": ["Our DFT code, r²SCAN single point with density of states, 2 runs (20 atoms, 5×5×5 k-mesh, 10×10×10 k-mesh for the density of states): 20 to 27 s each on 16 vCPUs (Intel Xeon).", "Of these, the runs added for the analysis of the shells (methods run: r²SCAN) used 7.2 vCPU-minutes.", "Of these, the runs added for the analysis of the band edges (methods run: r²SCAN) used 5.3 vCPU-minutes.", "A calculation may also rest on runs that weren't added for it."]}}